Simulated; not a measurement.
{"formula": "GdRh3", "space_group": "P6_3/mmc", "property": "orbital make-up of the electronic states", "method": {"name": "r²SCAN, with Löwdin's projections of the states", "program": "our DFT code", "known_error": "In our tests on 61 crystals, our DFT code and VASP agreed within 0.05 eV on a centre and 1 point on a share nine times in ten, but another choice of orbitals often changes a share by 10 to 60% of itself, and typically moves a centre by 0.1 eV, or by 0.3 for an early metal's d and 0.7 for a metal's p."}, "notes": ["Our DFT code projects the states on free atoms' orbitals, made orthogonal by Löwdin's method, and our own script averages over energy, so counts and shares are approximate.", "A shell's centre is the mean energy of the middle 80% of its filled states, over all its element's atoms, and its marks are the means around their 10% and 90% points. Its count includes its share of the bonds, so a formally empty shell has one too.", "r²SCAN puts Gd's filled 4f states about 3 eV too high, and its empty ones too low.", "Energies are from the Fermi level, and states are counted down to −12 eV, or −17 for Gd 5d. A shell may have gaps between its marks, so its centre is a mean and needn't be a level. Weight in a distant band can pull a mark far out, and the centre too.", "Densities of states are of both spins, and are converged to about 5%, except beside narrow peaks and in dips. Those at the Fermi level are averaged over about 0.1 eV, so beside a steep edge they take in its tail.", "The rest of the states lies in shells that aren't named, such as most elements' outer s, or in no orbital, as between the atoms. Most metals' empty p shells aren't projected on, so their neighbours' counts and shares take in part of that weight.", "The d shell of Gd is wide enough to take in part of the neighbours' states, so its weight in the filled states and at the Fermi level can be too high.", "These states are calculated without spin–orbit coupling, which would split Gd 4f.", "The remaining notes are on the crystal's structure and ground state.", "r²SCAN can choose the wrong magnetic order in a metal."], "values": {"filled_shells": {"Gd 5d": {"electrons_per_atom": 2.0, "centre_eV": -2.5, "lower_mark_eV": -4.5, "upper_mark_eV": -0.7}, "Gd 4f": {"electrons_per_atom": 7.1, "centre_eV": -4.86, "lower_mark_eV": -5.1, "upper_mark_eV": -4.6}, "Rh 4d": {"electrons_per_atom": 8.2, "centre_eV": -2.57, "lower_mark_eV": -4.6, "upper_mark_eV": -0.6}}, "states_at_the_fermi_level_per_eV_per_atom": 0.83, "mean_states_per_eV_per_atom_in_ranges_from_the_fermi_level": {"−1.5 to 0 eV": 1.4, "−0.3 to 0 eV": 0.93, "0 to 0.3 eV": 0.7, "0 to 1.5 eV": 0.68}, "shares_at_the_fermi_level_percent": {"Rh 4d": 81, "Gd 5d": 9, "Gd 4f": 1, "the rest": 10}, "states_at_the_fermi_level_per_eV_per_atom_of_its_element": {"Gd 5d": 0.3, "Gd 4f": 0.022, "Rh 4d": 0.89}}, "structure": {"cell": {"a": 5.239, "c": 17.425}, "sites": [["Gd", "2c", "1/3", "2/3", 0.25], ["Gd", "4f", "1/3", "2/3", 0.0421], ["Rh", "2a", 0, 0, 0], ["Rh", "2b", 0, 0, 0.25], ["Rh", "2d", "1/3", "2/3", 0.75], ["Rh", "12k", 0.1671, 0.3342, 0.6269]], "relaxed_in": "r²SCAN", "starting_structure": "a calculated one from the Materials Project"}, "ground_state": {"method": "r²SCAN", "program": "our DFT code", "energy_above_hull_meV_per_atom": 0, "magnetic_order": "ferromagnetic"}, "notes_on_the_results": {"notes": ["Within 1.5 eV of the Fermi level the density of states, per eV and atom and averaged over about 0.1 eV, is highest (1.77) at −1.05 eV. Within 1.5 eV of the Fermi level it is lowest (0.55) at +0.40 eV."]}, "run_times": {"this_property": ["Our DFT code, r²SCAN single point with density of states (24 atoms, 192 k-points, 900-point k-mesh for the density of states, spin-polarised): 2.8 min on 16 vCPUs (AMD EPYC)."]}}